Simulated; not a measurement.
{"formula": "InAlSb2", "space_group": "R3m", "property": "lattice thermal conductivity", "of": {"temperature_K": 300}, "method": {"name": "the phonons' Boltzmann equation with three-phonon, four-phonon and isotope scattering, and wave-like tunnelling between branches, on forces from r²SCAN+rVV10", "program": "The DFT code, phono3py 4.13 and FourPhonon 1.3, with our own scripts for the force constants", "known_error": "In our test of r²SCAN near 300 K on 44 crystals that are bonded in three dimensions, it lay typically 13% above single crystals' measured values and 50% above polycrystals', and one in ten was off by a factor of 2."}, "notes": ["In and Al are ordered here on sites with like surroundings, over which a real sample may mix them at random. The conductivity is the ordered model's. Scattering by disorder is left out, so the disordered alloy's may be several times lower, above all where it mixes unlike masses.", "The conductivity is a mean over directions, for the perfect lattice as it is at 0 K, whether or not that survives to this temperature.", "The force constants were fitted to the forces in 150 randomly displaced supercells, with Born charges found by perturbation theory with r²SCAN.", "The strongest bonds set the cubic forces' share, which says little of a loosely held atom.", "The carriers' medians are weighted by the heat that each mode carries, and that of the free path needn't be the product of the other two. These medians follow whichever modes still carry the heat, so more scattering can raise them.", "Branches are counted from the lowest at each wavevector.", "The phonons' mesh has 3,249 wavevectors, and a listed mode's share of the heat is that of all its equivalent wavevectors together. The modes nearest Γ also stand for the longer waves that the mesh misses, so their shares, and those of the lowest frequencies, depend on the mesh. The four-phonon rates are sampled at random, so the lifetime and share of a mode that is scattered mostly that way can be far off.", "The grains' walls are taken to scatter every phonon.", "Wavevectors q are in the reciprocal axes of the conventional cell.", "The values leave out spin–orbit coupling.", "The remaining notes are on the crystal's structure and ground state.", "Without spin–orbit coupling, a narrow gap in r²SCAN+rVV10 of a compound of Sb, Te, Hg or Tl can be too wide as well as too narrow.", "With spin–orbit coupling a gap in r²SCAN+rVV10 is usually too narrow, so it needn't be nearer the real one than the gap without."], "values": {"conductivity_W_per_m_K": 17, "conductivity_by_axis_W_per_m_K": {"a": 18, "b": 18, "c": 13}, "isotopically_pure_conductivity_W_per_m_K": 17, "conductivity_in_100_nm_grains_W_per_m_K": 7.1, "lattice_thermal_diffusivity_mm2_per_s": 13, "isochoric_heat_capacity_MJ_per_m3_K": 1.23, "heat_carriers": {"median_free_path_nm": 120, "median_speed_km_per_s": 2.0, "median_lifetime_ps": 76, "percent_of_heat_capacity_that_carries_half_the_heat": 2.5}, "frequency_below_which_heat_is_carried_cm-1": {"50%": 40, "90%": 84}, "percent_of_heat_by_frequency_cm-1": {"0 to 20": 19, "20 to 40": 31, "40 to 60": 22, "60 to 80": 15, "80 to 100": 6, "100 to 120": 3, "over 120": 4}, "percent_of_heat_by_branch": {"1": 24, "2": 27, "3": 20, "4": 13, "5": 13, "6": 1, "7 to 12": 2}, "modes_that_carry_the_most_heat": [{"branch": 3, "at": "q = (1/19, 0, 0)", "equivalent_wavevectors": 6, "frequency_cm-1": 19, "speed_km_per_s": 4.2, "lifetime_ps": 340, "percent_of_heat": 3.7}, {"branch": 1, "at": "q = (1/19, 0, 0)", "equivalent_wavevectors": 6, "frequency_cm-1": 10, "speed_km_per_s": 2.2, "lifetime_ps": 1000, "percent_of_heat": 3.1}, {"branch": 2, "at": "q = (1/19, 0, 0)", "equivalent_wavevectors": 6, "frequency_cm-1": 10, "speed_km_per_s": 2.3, "lifetime_ps": 860, "percent_of_heat": 2.8}, {"branch": 1, "at": "q = (1/19, 0, 1/3)", "equivalent_wavevectors": 6, "frequency_cm-1": 16, "speed_km_per_s": 2.4, "lifetime_ps": 470, "percent_of_heat": 1.6}, {"branch": 3, "at": "q = (1/19, 0, 1/3)", "equivalent_wavevectors": 6, "frequency_cm-1": 27, "speed_km_per_s": 3.9, "lifetime_ps": 170, "percent_of_heat": 1.5}, {"branch": 3, "at": "q = (1/19, 1/19, 1/3)", "equivalent_wavevectors": 12, "frequency_cm-1": 37, "speed_km_per_s": 3.5, "lifetime_ps": 120, "percent_of_heat": 1.5}, {"branch": 2, "at": "q = (1/19, 0, 1/3)", "equivalent_wavevectors": 6, "frequency_cm-1": 16, "speed_km_per_s": 2.2, "lifetime_ps": 460, "percent_of_heat": 1.4}, {"branch": 3, "at": "q = (0, 1/19, 1/3)", "equivalent_wavevectors": 6, "frequency_cm-1": 28, "speed_km_per_s": 3.9, "lifetime_ps": 140, "percent_of_heat": 1.3}], "heat_capacity_weighted_anharmonic_linewidth_percent_of_frequency": 0.51, "cubic_forces_at_classical_thermal_displacements_percent_of_harmonic": 18, "four_phonon_percent_of_heat_carrying_phonons_scattering": 18, "tunnelling_percent_of_conductivity": 0}, "structure": {"cell": {"a": 4.48, "c": 21.959}, "sites": [["In", "3a", 0, 0, 0], ["Al", "3a", 0, 0, 0.4989], ["Sb", "3a", 0, 0, 0.1285], ["Sb", "3a", 0, 0, 0.6199]], "relaxed_in": "r²SCAN+rVV10", "starting_structure": "a calculated one from the Alexandria database"}, "ground_state": {"method": "r²SCAN+rVV10", "program": "dft", "energy_above_hull_meV_per_atom": 15, "magnetic_order": "none"}, "notes_on_the_results": {"notes": ["The conductivity would be 29% higher without four-phonon scattering, and 2% lower in the relaxation-time approximation.", "Our own correction for the longest sound waves, which phono3py's mesh samples poorly, gives 9% of the conductivity.", "A separate calculation of its harmonic spectrum, by frozen waves, found no imaginary mode at its own wavevectors.", "The remaining notes are on the crystal's structure and ground state.", "The crystal lies 15 meV per atom above another structure of this formula, one from Alexandria in space group I-42d."]}, "run_times": {"this_property": ["Drawing of randomly displaced supercells: 1 s on 4 vCPUs (AMD EPYC).", "r²SCAN+rVV10 single point, 98 runs: from 5 s (24 atoms, 12 k-points) to 17 s (32 atoms, 18 k-points) on 16 vCPUs, summing to 15 min.", "r²SCAN+rVV10 single point, 56 runs: from 9 s (16 atoms, 2×2×2 k-mesh) to 19 s (20 atoms, 12 k-points) on 4 vCPUs (AMD EPYC), summing to 13 min.", "r²SCAN DFPT permittivity and Born charges with their ground state (4 atoms, 196 k-points, 9×9×9 k-mesh for the density and further k-points of its own for the field's response): 1.9 min on 4 vCPUs (AMD EPYC).", "phono3py and FourPhonon, phonon Boltzmann transport with three-phonon scattering and randomly sampled four-phonon processes, after a fit of force constants to given forces (4 atoms, 3,249 three-phonon q-points): 2.0 min on 16 vCPUs (AMD EPYC).", "Together these used 5.5 vCPU-hours."]}}